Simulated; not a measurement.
{"material": "P6₃/mmc Ti₂GaC(0001) on Pm-3m ScRh₃(111)", "family": "joints between two conductors", "design": {"substrate": "ScRh3", "film": "Ti2GaC", "fit": 1}, "method": "One abrupt interface between two stoichiometric slabs in vacuum, at 0 K, with the film strained to the substrate. Indices are on the axes of each space group's standard setting. Each crystal was relaxed beforehand in r²SCAN+rVV10 in VASP. The learned potential PET-MAD ranked its faces and endings, and with D3 chose the arrangement, and but for magnetic metals and some other magnets set the film's thinning and inner displacements and each slab's far face, which DFT holds as they are. r²SCAN+rVV10 in our DFT code (PAW, 480 eV, dipole correction) relaxed up to 6 Å on each side of the interface, and the same atoms of each slab alone, for up to three pairs of endings. The values are those of the pair with the highest work of separation less the cost of its two cuts, which is the potential's less what the bare slabs gain in DFT.", "check_against_measurements": {"summary": "The works were compared with published values for 30 pairs. The 6 pairs of solid elements, whose values rest on estimated surface energies, were 0.27 J/m² off (root mean square), but the 24 of a metal on a carbide, nitride or boride, mostly measured as liquid drops and then raised by 28% (the median by which the solid metals' calculated surface energies exceed their liquids' measured surface tensions), were 1.3 J/m² too high on average, and their differences hardly beat predicting none (1.15 against 1.26 J/m²). The work functions of 41 faces, nearly all of elements, were 0.31 eV off, and 0.11 eV too low on average. Works between other compounds, and the distance, are unchecked. About a fifth of the library was added after this comparison: most of its magnets, ordered alloys and semimetals, every crystal of over 24 atoms, and those with Pr, Nd or a noble gas.", "properties": {"work of separation": {"bar": "missed, with an error in a change of 1.18 J/m², against a bar of 0.45 and 1.44 for predicting no change", "least_change_taken_as_resolved": "1.45 J/m²"}, "contact potential": {"bar": "missed, with an error in a change of 0.41 eV, against a bar of 0.30 and 0.82 for predicting no change", "least_change_taken_as_resolved": "0.45 eV"}}}, "warnings": ["Nothing tests how far the two crystals would react in time, or whether this interface could be grown. Other faces, endings or oxygen contents can give very different values."], "substrate": {"formula": "ScRh3", "space_group": "Pm-3m", "lattice_lengths_A": [3.891, 3.891, 3.891], "face": "(111)", "cells_in_the_ending": 1, "outer_planes_before_relaxing": "ScRh₃, ScRh₃ at 2.2 Å", "on_the_relaxed_bare_face": "each element's outermost atom lies at a depth of 0.0 Å for Sc and 0.1 Å for Rh", "bare_work_function_eV": 4.33}, "film": {"formula": "Ti2GaC", "space_group": "P6_3/mmc", "lattice_lengths_A": [3.064, 3.064, 13.316], "face": "(0001)", "cells_in_the_ending": 1, "outer_planes_before_relaxing": "Ti, C at 1.1 Å, Ti at 2.3 Å", "on_the_relaxed_bare_face": "each element's outermost atom lies at a depth of 0.0 Å for Ti, 1.0 Å for C and 4.3 Å for Ga", "note": "The lattice lengths are the unstrained crystal's, and the bare levels the strained film's.", "bare_work_function_eV": 4.61}, "fit": "3 cells of Ti₂GaC(0001) on 1 of ScRh₃(111), with [01-10] along [10-1], in 26.2 Å² and 48 atoms; the film is strained by +3.7% and +3.7% in the plane and −1.7% along its normal", "values": {"work_of_separation_J_per_m2": 4.87, "shortest_distance_across_A": 2.48, "contact_potential_eV": 0.29}, "standard_errors": {}, "definitions": {"work_of_separation_J_per_m2": "The energy to part the interface into two relaxed slabs, with the film still strained.", "shortest_distance_across_A": "The shortest distance between an atom of the substrate and one of the film.", "contact_potential_eV": "The film's work function less the substrate's, on the bare faces that join."}, "search": ["the learned potential PET-MAD, with D3's dispersion, relaxed 32 placings of 2 pairs of endings, and has a work of separation of 5.18 J/m² for this one", "ScRh₃ ends, before relaxing and in one cell of its face, in ScRh₃, ScRh₃ at 2.2 Å", "Ti₂GaC ends, before relaxing and in one cell of its face, in Ti, C at 1.1 Å, Ti at 2.3 Å"], "other_endings": ["in the same DFT with Ti₂GaC ending in Ga, Ti at 2.2 Å, which ranks 0.90 J/m² behind: contact potential +0.30 eV and work of separation 3.90 J/m², with a bare work function of 4.63 eV for Ti₂GaC and Ga–Rh nearest across (its joined cell's furthest atom, of Ga, moved 0.83 Å)"], "bonding": "shortest distance across 2.48 Å (Ti–Rh, the film's atom first); contacts within 1.17 times their covalent radii and 0.7 Å of both atoms' shortest: Ti–Rh 26.7 per nm² at 2.48–3.13 Å, Ti–Sc 3.8 per nm² at 2.77 Å", "structure": {"cell_A": [[5.503, 0.0, 0.0], [-2.751, 4.765, 0.0], [0.0, 0.0, 38.4]], "symbols": "Sc Rh Rh Rh Sc Rh Rh Rh Sc Rh Rh Rh Sc Rh Rh Rh Sc Rh Rh Rh Sc Rh Rh Rh Ga Ti C Ti Ga Ti C Ti Ga Ti C Ti Ga Ti C Ti Ga Ti C Ti Ga Ti C Ti", "substrate_atoms": 24, "positions_from_the_learned_potential_A": [[2.75, 1.59, 7.04], [-1.37, 3.97, 7.12], [0.0, 1.6, 7.13], [1.37, 3.97, 7.12], [-0.0, 3.18, 9.32], [4.11, 0.8, 9.29], [2.75, 3.16, 9.28], [1.39, 0.8, 9.28], [5.5, 0.0, 11.53], [1.38, 2.38, 11.53], [2.75, 0.0, 11.53], [-1.38, 2.38, 11.53], [2.75, 1.59, 13.74], [-1.37, 3.97, 13.78], [-0.0, 1.59, 13.78], [1.37, 3.97, 13.78], [0.01, 3.2, 16.04], [4.11, 0.82, 15.99], [2.76, 3.13, 16.0], [1.39, 0.81, 15.99], [2.73, 4.71, 17.98], [1.38, 2.36, 18.41], [2.77, 0.13, 18.36], [-1.3, 2.44, 18.35], [1.2, 2.09, 31.36], [0.27, 3.68, 29.28], [2.11, 3.67, 28.15], [1.19, 2.09, 27.03], [0.27, 3.68, 24.91], [1.21, 2.11, 22.78], [2.12, 3.7, 21.63], [0.28, 3.62, 20.46], [-1.56, 3.68, 31.36], [0.27, 0.5, 29.28], [2.11, 0.5, 28.15], [-1.56, 3.68, 27.03], [0.27, 0.5, 24.91], [-1.56, 3.66, 22.76], [2.11, 0.49, 21.68], [0.32, 0.59, 20.6], [3.95, 0.5, 31.36], [3.02, 2.09, 29.28], [-0.64, 2.09, 28.15], [3.94, 0.5, 27.03], [3.03, 2.09, 24.91], [3.93, 0.49, 22.76], [-0.65, 2.08, 21.68], [2.98, 2.06, 20.46]], "relaxed_positions_A": [[2.75, 1.59, 7.04], [-1.37, 3.97, 7.12], [0.0, 1.6, 7.13], [1.37, 3.97, 7.12], [-0.0, 3.18, 9.32], [4.11, 0.8, 9.29], [2.75, 3.16, 9.28], [1.39, 0.8, 9.28], [5.5, 0.0, 11.53], [1.38, 2.38, 11.53], [2.75, 0.0, 11.53], [-1.38, 2.38, 11.53], [2.76, 1.59, 13.74], [-1.35, 3.97, 13.78], [0.01, 1.62, 13.78], [1.38, 3.97, 13.78], [0.03, 3.2, 16.09], [4.12, 0.82, 15.98], [2.77, 3.16, 15.98], [1.41, 0.82, 15.97], [2.76, 4.76, 17.93], [1.42, 2.41, 18.42], [2.79, 0.16, 18.4], [-1.3, 2.47, 18.4], [1.17, 2.04, 31.42], [0.25, 3.63, 29.34], [2.08, 3.63, 28.22], [1.17, 2.04, 27.1], [0.25, 3.63, 24.97], [1.18, 2.06, 22.83], [2.1, 3.65, 21.71], [0.25, 3.58, 20.49], [-1.58, 3.63, 31.42], [0.25, 0.45, 29.34], [2.08, 0.45, 28.22], [-1.58, 3.63, 27.1], [0.25, 0.45, 24.97], [-1.58, 3.62, 22.81], [2.08, 0.45, 21.73], [0.28, 0.51, 20.64], [3.92, 0.45, 31.42], [3.0, 2.04, 29.34], [-0.67, 2.04, 28.22], [3.92, 0.45, 27.1], [3.0, 2.04, 24.97], [3.91, 0.44, 22.81], [-0.67, 2.03, 21.73], [2.97, 2.02, 20.51]], "largest_force_eV_per_A": 0.032}, "run_times": ["structure search with the learned potential PET-MAD and D3 (48 atoms): 190 s on 16 vCPUs (AMD EPYC).", "r²SCAN+rVV10 relaxation of a slab in our DFT code, 5 runs (24 to 48 atoms): 20 to 99 s each on 16 vCPUs (AMD EPYC).", "r²SCAN+rVV10 single point of a slab in our DFT code, 5 runs (24 to 48 atoms): 33 to 155 s each on 16 vCPUs (AMD EPYC, Intel Xeon)."]}